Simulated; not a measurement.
{"formula": "Ba2Be2HfO6", "space_group": "R-3m", "property": "spin–orbit splittings at the band edges", "method": {"name": "r²SCAN with spin–orbit coupling", "program": "dft", "known_error": "In our tests on 11 semiconductors with no atom heavier than tellurium, r²SCAN's split-off energies were typically 5% under the measured ones (in Carrier and Wei, arXiv:cond-mat/0403409), while its gaps are usually too narrow, and its spin splittings have had only one test against measurement (Sakano et al., arXiv:1205.3005)."}, "notes": ["The bands, and so the gap, were made self-consistent with spin–orbit coupling, with no atom moved.", "The crystal has an inversion, which with time reversal keeps every level twofold, so no band's spins are split.", "The remaining notes are on the crystal's structure and ground state.", "The gap in r²SCAN is typically 20 to 30% too narrow, by our tests."], "structure": {"cell": {"a": 5.545, "c": 16.547}, "sites": [["Ba", "6c", 0, 0, 0.2225], ["Be", "6c", 0, 0, 0.4132], ["Hf", "3a", 0, 0, 0], ["O", "18h", 0.1605, 0.8395, 0.5903]], "relaxed_in": "r²SCAN", "starting_structure": "a calculated one from the Alexandria database"}, "values": {"r²SCAN_gap_without_the_coupling_eV": 5.29, "r²SCAN_gap_with_the_coupling_eV": 5.27, "valence_top_at": "Γ", "conduction_bottom_at": "Γ", "valence_spin_splitting_meV": 0, "valence_spin_splitting_coefficient_α_eV_Å": 0, "conduction_spin_splitting_meV": 0, "conduction_spin_splitting_coefficient_α_eV_Å": 0}, "ground_state": {"method": "r²SCAN", "program": "dft", "energy_above_hull_meV_per_atom": 34, "magnetic_order": "none"}, "notes_on_the_results": {"notes": ["Without the coupling, neither edge is a threefold level that lies clear of the other bands, so no split-off energy is given."]}, "run_times": {"this_property": ["r²SCAN+SOC single point with band energies (11 atoms, 4×4×4 k-mesh, with a search for the band edges over many further k-points): 9 s on 16 vCPUs (Intel Xeon)."]}}